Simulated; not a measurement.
{"formula": "CuAl3As2Se2", "space_group": "P-4m2", "property": "point defect", "of": {"defect": "C on As's site"}, "method": {"name": "r²SCAN supercell at one k-point, searched from several starting structures in PBEsol, corrected for its size, and set against HSE06's band edges", "program": "VASP 6.6.1, with our DFT code for the band edges and the permittivity, and pydefect 0.10.1 for the correction", "known_error": "Twenty-four acceptors' levels were 0.26 eV from measured ones on average, and mostly too deep; formation energies were 0.5 eV off for Schottky and Frenkel pairs, nearly all in halides, and a like calculation of neutral oxygen vacancies was 0.8 eV off."}, "notes": ["Charges from +1 to −1 were calculated, in a supercell of 64 atoms whose images lie 11.2 Å apart. There, at one mean-value k-point, away from Γ, VASP relaxed seven defect structures with PBEsol, and then, with r²SCAN, the best at each charge that the defect held. A relaxation stops, often at its first step in the second functional, once it is predicted to gain under 4 meV more in the first or 8 meV in the second, and that gain is counted. One that runs out of steps may have up to 50 meV left. The size correction (after Kumagai and Oba) uses a static permittivity of 9.4 to 9.7 by axis.", "Only the nearest neighbours are listed, so longer bonds may be left out.", "The remaining notes are on the crystal's structure and ground state.", "r²SCAN puts Cu's and Ag's filled d levels too high, so such a compound's gap is typically 0.6 to 1.1 eV too narrow, and can close."], "values": {"host_band_gap_eV": 2.03, "stable_charges": [0, -1], "transition_levels": [{"charges": "0/-1", "above_valence_band_eV": 0.14, "below_conduction_band_eV": 1.89, "kind": "shallow acceptor"}], "formation_energy_with_fermi_level_at_valence_band_top_eV": {"0": 2.04, "-1": 2.18}, "formation_energy_with_fermi_level_in_mid_gap_eV": 1.17, "growth_for_these_energies": {"favours_the_defect": "most", "chemical_potentials_from_elements_at_0_K_eV": {"C": 0.0, "As": -0.22}, "in_equilibrium_with": ["the phases into which the crystal would decompose, in its place", "elemental C", "elemental Cu", "solid AlAs from the Materials Project", "solid CuAlSe₂ from the Materials Project", "solid CuAl₅Se₈ (structure by analogy)"]}}, "structure": {"cell": {"a": 3.972, "c": 11.271}, "sites": [["Cu", "1a", 0, 0, 0], ["Al", "1d", 0, 0, 0.5], ["Al", "2f", 0.5, 0.5, 0.2469], ["As", "2g", 0, 0.5, 0.3728], ["Se", "2g", 0, 0.5, 0.8779]], "relaxed_in": "r²SCAN", "starting_structure": "a calculated one, made by putting other elements into a structure from the Materials Project or the Crystallography Open Database and relaxing it with the learned potential PET-OMat"}, "ground_state": {"method": "r²SCAN", "program": "our DFT code", "energy_above_hull_meV_per_atom": 10, "magnetic_order": "none"}, "notes_on_the_results": {"notes": ["Aligned by the mean electrostatic potential, HSE06's valence-band top lies 0.62 eV below r²SCAN's, and its conduction-band bottom 0.02 eV above r²SCAN's, whose gap is 1.39 eV with the supercell's settings. Unless it is said below, a deep level stays put while those edges move, so its depth changes by that edge's shift.", "The level (0/−1) is shallow: no deeper state of its hole was found by a search that began in PBEsol, and a hydrogen-like model with a calculated band mass of 0.93 free-electron masses binds it by roughly 0.14 eV.", "At a charge of −1, it has 4 Al at 2.01 Å, where As had 4 Al at 2.45 Å.", "These energies put the crystal 10 meV per atom above its competing phases of other formulas, which is within the functional's error, so it is taken as level with them, which narrows the chemical potentials' range or fixes them."]}, "run_times": {"this_property": ["Our DFT code, r²SCAN single point (8 atoms, 50 k-points): 8 s on 4 vCPUs (AMD EPYC).", "Our DFT code, HSE06 single point with band energies (8 atoms, 147 k-points, bands at 3 k-points): 88 s on 16 vCPUs (AMD EPYC).", "Our DFT code, r²SCAN single point with band energies (8 atoms, 150 k-points, bands at 4 k-points): 13 s on 4 vCPUs (AMD EPYC).", "Our DFT code, r²SCAN DFPT Γ-point phonons, permittivity and Born charges with their ground state (8 atoms, 128 k-points, further k-points of its own for the field's response): 41 s on 16 vCPUs (AMD EPYC).", "pydefect, finite-size charge corrections, 6 runs: 2 to 3 s each on 4 vCPUs (AMD EPYC), summing to 13 s.", "Its runs, timed or not, include those on the perfect crystal, and any on an element, but not those behind its hull of competing phases."]}}